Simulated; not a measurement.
{"formula": "C9H10EuN3O9", "space_group": "P-1", "property": "orbital make-up of the electronic states", "method": {"name": "r²SCAN+rVV10, with Löwdin's projections of the states", "program": "our DFT code", "known_error": "In our tests on 61 crystals, our DFT code and VASP agreed within 0.05 eV on a centre and 1 point on a share nine times in ten, but another choice of orbitals often changes a share by 10 to 60% of itself, and typically moves a centre by 0.1 eV, or by 0.3 for an early metal's d and 0.7 for a metal's p."}, "notes": ["Our DFT code projects the states on free atoms' orbitals, made orthogonal by Löwdin's method, and our own script averages over energy, so counts and shares are approximate.", "A shell's centre is the mean energy of the middle 80% of its filled states, over all its element's atoms, and its marks are the means around their 10% and 90% points. Its count includes its share of the bonds, so a formally empty shell has one too.", "Energies are from the valence-band top, and states are counted down to −12 eV. A shell may have gaps between its marks, so its centre is a mean and needn't be a level. Weight in a distant band can pull a mark far out, and the centre too.", "The shares of the highest filled and the lowest empty state are means over any states that are degenerate with them. Those within 0.3 eV can differ, since a flatter band nearby can outweigh that state.", "The rest of the states lies in shells that aren't named, such as most elements' outer s, or in no orbital, as between the atoms. Most metals' empty p shells aren't projected on, so their neighbours' counts and shares take in part of that weight.", "The d shell of Eu is wide enough to take in part of the neighbours' states, so its weight in the filled states can be too high.", "These states are calculated without spin–orbit coupling, which would split Eu 4f.", "The remaining notes are on the crystal's structure and ground state.", "r²SCAN puts Eu's filled 4f levels too high, which narrows the gap of a compound of divalent Eu or closes it, and its volume can be 5% too small. It also binds trivalent Eu too weakly, by about 0.6 eV for each Eu atom beyond its usual error, in our test against measurement.", "Beside the open 4f shell of trivalent Ce, Eu or Yb, the gap in r²SCAN+rVV10 usually opens at the 4f levels, and was 4 to 8 times too narrow in our tests on five oxides.", "r²SCAN+rVV10 can choose the wrong magnetic order, or give one to a crystal that really has none."], "caution": "Some of these results are doubtful; see the notes after them.", "structure": {"cell": {"a": 7.995, "b": 9.111, "c": 10.081, "alpha": 66.05, "beta": 73.41, "gamma": 81.64}, "sites": [["Eu", "2i", 0.1199, 0.4428, 0.2049], ["C", "2i", 0.0263, 0.5887, 0.4562], ["C", "2i", 0.0659, 0.7833, 0.8888], ["C", "2i", 0.1822, 0.9175, 0.8449], ["C", "2i", 0.223, 0.9513, 0.9575], ["C", "2i", 0.2509, 1.0043, 0.6937], ["C", "2i", 0.3312, 0.0735, 0.9225], ["C", "2i", 0.3663, 0.1236, 0.6577], ["C", "2i", 0.4054, 0.1572, 0.7697], ["C", "2i", 0.4776, 0.4652, 0.9491], ["O", "2i", -0.0115, 0.786, 0.794], ["O", "2i", 0.013, 0.3222, 0.4705], ["O", "2i", 0.0493, 0.671, 0.0155], ["O", "2i", 0.1041, 0.6299, 0.3211], ["O", "2i", 0.1812, 0.9573, 0.367], ["O", "2i", 0.1958, 0.5094, 0.7264], ["O", "2i", 0.321, 0.4359, 0.9728], ["O", "2i", 0.3394, 0.2293, 0.2857], ["O", "2i", 0.3983, 0.5568, 0.1506], ["N", "2i", 0.4478, 0.6864, 0.4555], ["N", "2i", 0.4603, 0.2239, 0.5215], ["N", "2i", 0.4791, 0.7239, 0.3079], ["H", "2i", 0.0944, 0.0296, 0.319], ["H", "2i", 0.1218, 0.8574, 0.4314], ["H", "2i", 0.1648, 0.8794, 0.0741], ["H", "2i", 0.2197, 0.9778, 0.608], ["H", "2i", 0.2516, 0.4694, 0.8099], ["H", "2i", 0.2812, 0.5696, 0.6348], ["H", "2i", 0.3007, 0.1185, 0.3268], ["H", "2i", 0.3578, 0.1021, 1.0087], ["H", "2i", 0.3973, 0.2348, 0.3578], ["H", "2i", 0.421, 0.6637, 0.267]], "relaxed_in": "r²SCAN+rVV10", "starting_structure": "a measured one from the Crystallography Open Database"}, "values": {"filled_shells": {"Eu 5d": {"electrons_per_atom": 1.1, "centre_eV": -4.31, "lower_mark_eV": -7.7, "upper_mark_eV": -1.3}, "Eu 4f": {"electrons_per_atom": 6.2, "centre_eV": -1.14, "lower_mark_eV": -1.9, "upper_mark_eV": -0.5}, "C 2p": {"electrons_per_atom": 2.5, "centre_eV": -5.03, "lower_mark_eV": -10.1, "upper_mark_eV": -0.7}, "O 2p": {"electrons_per_atom": 4.8, "centre_eV": -3.5, "lower_mark_eV": -7.4, "upper_mark_eV": -1.0}, "N 2p": {"electrons_per_atom": 3.3, "centre_eV": -4.75, "lower_mark_eV": -10.3, "upper_mark_eV": -0.9}, "H 1s": {"electrons_per_atom": 0.5, "centre_eV": -6.34, "lower_mark_eV": -9.4, "upper_mark_eV": -3.2}}, "shares_within_0.3_eV_of_the_valence_band_top_percent": {"C 2p": 66, "N 2p": 24, "O 2p": 8, "Eu 4f": 1, "the rest": 1}, "shares_within_0.3_eV_of_the_conduction_band_bottom_percent": {"Eu 4f": 87, "O 2p": 11, "C 2p": 1, "the rest": 1}, "shares_of_the_highest_filled_state_percent": {"C 2p": 69, "N 2p": 24, "O 2p": 6, "Eu 4f": 1, "the rest": 1}, "shares_of_the_lowest_empty_state_percent": {"Eu 4f": 93, "O 2p": 5, "C 2p": 1, "the rest": 1}, "other_spins_edge_below_the_valence_band_top_eV": 0.01, "other_spins_edge_above_the_conduction_band_bottom_eV": 3.17, "top_and_bottom_have_opposite_spins": false}, "ground_state": {"method": "r²SCAN+rVV10", "program": "our DFT code", "energy_above_hull_meV_per_atom": 159, "magnetic_order": "ferromagnetic", "kind_of_order_is_decided_in_this_method": false}, "notes_on_the_results": {"notes": ["What a shell has below the lowest energy that is counted, as in the 2s bands of N, O and F, is left out, so its count can be short. That limit may run through a band here, so the marks and centres of C 2p and N 2p may depend on it.", "The remaining notes are on the crystal's structure and ground state.", "Its Eu has a moment of about 6 μB, which marks it as trivalent, or nearly so. The real trivalent ion has no moment in its ground state, since its orbital moment, which is left out here, cancels its spin. r²SCAN+rVV10 also puts its one empty majority-spin 4f level at or just above the Fermi level, which closes any real gap or makes it far too narrow.", "The magnetic order is undecided, since the lowest states are too close to rank with confidence."]}, "run_times": {"this_property": ["Our DFT code, r²SCAN+rVV10 single point with density of states (64 atoms, 4×4×4 k-mesh, 392-point k-mesh for the density of states, spin-polarised): 11 min on 16 vCPUs (AMD EPYC)."]}}